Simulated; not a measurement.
{"material": "amorphous SiO₂/largely crystalline HfO₂ with an oxide layer of 75% U and 25% B", "family": "dipole layers between amorphous silica and largely crystalline hafnia", "design": {"dopant": "U", "codopant": "B", "share": 25}, "added_cations_1e14_per_cm2": {"B": 1.81, "U": 5.44}, "method": "Learned potentials made this structure. NEP89 quenched the two films, and PET-MAD relaxed them, and then, with every mass set to 25 u, melted the middle of the stack at 5000 K, held it at 3200 K for 4.5 ps, cooled it to 1400 K in 9 ps and then to 100 K, and relaxed it. r²SCAN at 500 eV (PAW, Γ point, dipole correction) then relaxed it for up to 12 steps, towards 0.12 eV/Å. Atoms tagged 0 stayed where the potentials put them, and those tagged 2 moved as one body. The undoped stacks' and crystalline oxides' values were calculated beforehand in the DFT code, with the same PAW files. A threshold shift is the vacuum step of a blank, which is the same stack with a layer of HfO₂, less this stack's.", "check_against_measurements": "This method missed its check: for six elements, differences between mean shifts were 0.32 V off, where 0.25 was allowed and predicting no change gives 0.44. That supports a large change's direction, and not its size. The other quantities are unchecked. No measured shift was compared for B. No measured shift was compared for U.", "limits": "There is no silicon channel, gate metal or fixed charge, and the layer was put at the interface by hand. The potentials have no explicit long-range electrostatics. PET-MAD's energies favour large dipoles more than r²SCAN's do, so it probably exaggerates differences between layers. The slab's free faces can set its gap. The melt's height is fixed by an assumed volume for each oxide, which the added thickness mostly repeats.", "note": "This is one small glass. Its step scatters from glass to glass by 0.6 to 1.2 V, depending on the layer, so only the mean of many is a prediction. A state's shares are as the DFT code divides it among the atoms, and another division would give other shares.", "zero_of_the_shifts": "The blank only adds HfO₂ to HfO₂, which should shift nothing, yet its vacuum step lies 0.26 ± 0.05 V from that of the stack with no layer, for an unknown cause. So the zero of these shifts is unsure by about that much, and those from the blank were mostly more negative than the measured ones.", "threshold_shift_of_all_cells_V": {"mean": -0.336, "standard_error": 0.064, "cells": 117, "mean_from_the_stack_with_no_layer": -0.076}, "r2SCAN": {"vacuum_step_hafnia_less_silica_eV": -0.479, "slab_gap_eV": 1.001, "highest_filled_state_shares": {"O": 0.96, "Si": 0.0, "Hf": 0.04, "U": 0.0, "B": 0.0}, "lowest_empty_state_shares": {"O": 0.1, "Si": 0.0, "Hf": 0.0, "U": 0.9, "B": 0.0}, "threshold_shift_V": -1.211, "largest_force_left_eV_per_angstrom": 0.103, "dopants": {"B": {"effective_coordination_number": 2.99, "oxygen_bond_angstrom": 1.375, "share_of_its_oxygens_on_Si": 0.33, "share_of_its_oxygens_on_Hf": 0.5}, "U": {"effective_coordination_number": 4.26, "oxygen_bond_angstrom": 1.985, "share_of_its_oxygens_on_Si": 0.11, "share_of_its_oxygens_on_Hf": 0.71}}, "Si_O_Si_bridges": 44, "oxygens_on_one_Si": 8, "O_O_bonds": 0}, "structure_from_the_learned_potentials": {"cell_angstrom": [10.5, 10.5, 30.0], "elements": "O O O O O O O O O Si O O Si Si O Si Si Si O O O O O O O Si O O O O O Si O O O O O O O O O O Si Si Si O Si O O O Si O O O Si Si O O Si Si Si O Si O Si Si O O Si O Si Si O Hf O O O O O O O Hf Hf O O O Hf Hf O Hf O O O Hf Hf O Hf O O O Hf O O O O O O Hf O O O O Hf O O Hf O Hf Hf O O O O Hf O Hf O O O O O Hf O Hf Hf O Hf Hf O Hf O Hf O O O O O U O U O O O U U O O O O O B B O O O U O O O O O U O", "tags": "10010001001010111010110111011000110111100011001000000010111011111011000022212112122111212112221111111212121121222111112212211211122222122122212211111111111111111111111111111", "positions_angstrom": [[2.678, 1.696, 10.667], [7.977, 2.748, 6.823], [0.426, 9.484, 7.405], [8.093, 3.439, 19.936], [2.584, 2.646, 5.696], [4.185, 0.449, 6.157], [9.515, 9.741, 5.219], [0.657, 8.007, 10.92], [2.039, 4.202, 7.722], [7.746, 1.691, 8.019], [1.786, 4.909, 15.278], [6.371, 1.012, 7.562], [2.243, 0.68, 9.441], [0.568, 9.525, 5.779], [6.803, 5.242, 12.199], [5.33, 5.208, 9.576], [1.522, 6.687, 11.275], [9.56, 9.828, 8.193], [5.323, 0.9, 9.954], [1.297, 8.131, 5.282], [8.43, 6.072, 10.175], [3.217, 9.897, 9.54], [8.597, 4.931, 5.582], [9.887, 1.084, 13.963], [7.577, 2.183, 9.539], [2.674, 1.575, 12.32], [0.085, 3.268, 6.194], [0.907, 5.741, 12.414], [5.873, 6.568, 10.261], [8.351, 9.051, 7.438], [9.152, 0.88, 8.023], [5.559, 10.349, 6.815], [5.118, 3.742, 13.503], [1.767, 5.842, 9.905], [2.138, 6.81, 7.457], [0.808, 0.113, 9.922], [9.325, 9.226, 9.671], [8.954, 6.113, 13.264], [2.553, 3.05, 12.989], [9.245, 4.48, 8.165], [2.243, 1.184, 7.848], [7.773, 6.522, 7.533], [3.027, 7.46, 13.572], [6.602, 9.303, 11.78], [9.147, 3.828, 6.657], [1.614, 5.299, 5.399], [5.851, 3.884, 12.076], [8.038, 7.598, 5.196], [1.598, 0.23, 5.446], [6.657, 4.666, 8.792], [1.607, 3.85, 6.203], [4.051, 5.562, 8.715], [10.165, 6.702, 6.562], [6.602, 9.758, 5.675], [6.706, 1.41, 10.653], [1.216, 6.734, 6.122], [3.968, 0.822, 12.988], [4.569, 4.649, 16.291], [4.818, 9.877, 9.549], [2.69, 1.112, 6.278], [7.212, 6.485, 11.168], [10.077, 1.151, 19.806], [10.499, 9.447, 10.754], [5.386, 8.99, 10.754], [4.674, 10.166, 13.93], [8.066, 5.465, 8.713], [4.934, 4.147, 10.761], [9.975, 10.021, 12.174], [8.619, 6.443, 6.16], [5.19, 9.317, 8.047], [2.451, 5.576, 8.47], [8.099, 9.102, 5.826], [5.566, 3.926, 22.987], [4.097, 7.426, 24.374], [2.801, 2.179, 24.749], [4.316, 6.552, 19.808], [5.243, 9.176, 24.8], [6.907, 5.739, 16.784], [6.503, 5.635, 21.183], [8.096, 3.927, 22.797], [1.846, 5.839, 21.084], [6.683, 5.676, 23.278], [1.432, 2.179, 23.274], [1.599, 2.423, 21.136], [3.889, 7.646, 16.773], [3.616, 0.847, 20.261], [1.434, 9.178, 23.272], [0.195, 5.929, 14.281], [10.494, 2.176, 24.801], [4.102, 3.196, 17.79], [6.282, 1.882, 21.166], [2.802, 9.18, 24.747], [2.8, 5.682, 24.748], [4.096, 0.426, 24.377], [6.221, 3.746, 20.477], [4.407, 8.828, 20.877], [2.28, 4.192, 20.067], [1.768, 10.308, 18.251], [0.107, 8.518, 16.929], [10.126, 3.822, 14.629], [6.179, 0.143, 17.076], [2.846, 7.428, 22.79], [6.489, 7.3, 18.693], [5.241, 5.675, 24.799], [5.097, 9.773, 18.447], [8.051, 5.679, 24.753], [6.857, 9.287, 21.124], [1.681, 1.268, 16.786], [0.316, 3.928, 22.988], [5.493, 1.85, 17.726], [0.317, 7.428, 22.987], [10.495, 9.178, 24.8], [9.347, 7.427, 24.38], [7.785, 9.136, 16.973], [1.993, 7.623, 18.709], [2.724, 7.632, 20.61], [9.122, 8.805, 19.514], [5.449, 0.104, 20.217], [4.095, 3.925, 24.378], [8.097, 0.427, 22.795], [6.774, 7.688, 14.815], [8.053, 2.179, 24.754], [8.098, 7.426, 22.795], [9.514, 2.952, 18.784], [3.087, 2.474, 16.011], [6.684, 2.178, 23.279], [7.548, 4.101, 14.574], [9.288, 6.504, 15.705], [0.473, 4.064, 19.251], [2.846, 0.428, 22.791], [5.568, 0.428, 22.987], [9.349, 0.426, 24.378], [0.318, 0.427, 22.983], [1.432, 5.679, 23.274], [4.812, 6.202, 17.823], [5.243, 2.176, 24.804], [6.684, 9.177, 23.277], [8.56, 10.364, 20.443], [5.57, 7.426, 22.986], [9.346, 3.927, 24.381], [8.052, 9.18, 24.752], [5.956, 7.455, 20.573], [2.844, 3.928, 22.793], [10.494, 5.678, 24.802], [5.042, 0.056, 15.442], [3.772, 8.83, 13.913], [6.076, 9.805, 13.198], [2.005, 8.403, 16.862], [1.41, 0.677, 12.767], [7.415, 6.031, 14.564], [2.856, 7.343, 11.957], [2.02, 10.113, 15.724], [6.609, 2.472, 11.874], [8.944, 2.514, 15.246], [1.716, 0.7, 20.125], [3.131, 4.994, 18.304], [7.437, 0.061, 11.174], [7.419, 7.897, 11.917], [7.314, 0.467, 19.123], [2.32, 2.275, 18.487], [0.083, 0.45, 12.986], [7.134, 4.565, 17.48], [9.263, 6.189, 18.536], [1.633, 7.45, 14.48], [3.898, 6.143, 13.973], [3.412, 4.174, 14.568], [8.196, 3.726, 17.252], [10.328, 1.994, 16.937], [4.259, 3.455, 19.934], [1.516, 9.255, 21.065], [6.098, 4.387, 18.415], [8.62, 7.637, 17.727], [7.704, 1.282, 15.862]]}, "structure_after_r2SCAN": {"cell_angstrom": [10.5, 10.5, 30.0], "elements": "O O O O O O O O O Si O O Si Si O Si Si Si O O O O O O O Si O O O O O Si O O O O O O O O O O Si Si Si O Si O O O Si O O O Si Si O O Si Si Si O Si O Si Si O O Si O Si Si O Hf O O O O O O O Hf Hf O O O Hf Hf O Hf O O O Hf Hf O Hf O O O Hf O O O O O O Hf O O O O Hf O O Hf O Hf Hf O O O O Hf O Hf O O O O O Hf O Hf Hf O Hf Hf O Hf O Hf O O O O O U O U O O O U U O O O O O B B O O O U O O O O O U O", "tags": "10010001001010111010110111011000110111100011001000000010111011111011000022212112122111212112221111111212121121222111112212211211122222122122212211111111111111111111111111111", "positions_angstrom": [[2.686, 1.709, 10.655], [7.977, 2.748, 6.823], [0.426, 9.484, 7.405], [8.17, 3.43, 19.886], [2.584, 2.646, 5.696], [4.185, 0.449, 6.157], [9.515, 9.741, 5.219], [0.677, 7.993, 10.916], [2.039, 4.202, 7.722], [7.746, 1.691, 8.019], [1.84, 4.929, 15.261], [6.371, 1.012, 7.562], [2.249, 0.683, 9.437], [0.568, 9.525, 5.779], [6.848, 5.227, 12.171], [5.33, 5.21, 9.574], [1.548, 6.68, 11.266], [9.56, 9.828, 8.193], [5.332, 0.898, 9.955], [1.297, 8.131, 5.282], [8.444, 6.084, 10.163], [3.224, 9.902, 9.551], [8.597, 4.931, 5.582], [9.894, 1.097, 13.924], [7.582, 2.195, 9.533], [2.692, 1.579, 12.303], [0.085, 3.268, 6.194], [0.956, 5.728, 12.413], [5.88, 6.568, 10.261], [8.351, 9.051, 7.438], [9.152, 0.88, 8.023], [5.559, 10.349, 6.815], [5.172, 3.76, 13.492], [1.771, 5.824, 9.906], [2.138, 6.81, 7.457], [0.818, 0.107, 9.918], [9.34, 9.208, 9.667], [8.995, 6.144, 13.236], [2.597, 3.058, 12.983], [9.245, 4.48, 8.165], [2.243, 1.184, 7.848], [7.773, 6.522, 7.533], [3.065, 7.466, 13.55], [6.621, 9.308, 11.762], [9.147, 3.828, 6.657], [1.614, 5.299, 5.399], [5.887, 3.883, 12.056], [8.038, 7.598, 5.196], [1.598, 0.23, 5.446], [6.657, 4.666, 8.792], [1.607, 3.85, 6.203], [4.051, 5.562, 8.715], [10.165, 6.702, 6.562], [6.602, 9.758, 5.675], [6.722, 1.404, 10.639], [1.216, 6.734, 6.122], [3.98, 0.82, 12.967], [4.633, 4.641, 16.237], [4.824, 9.879, 9.549], [2.69, 1.112, 6.278], [7.227, 6.489, 11.153], [10.16, 1.163, 19.755], [10.518, 9.432, 10.74], [5.396, 8.988, 10.75], [4.706, 10.176, 13.909], [8.066, 5.465, 8.713], [4.942, 4.154, 10.767], [10.004, 9.997, 12.17], [8.619, 6.443, 6.16], [5.19, 9.317, 8.047], [2.451, 5.576, 8.47], [8.099, 9.102, 5.826], [5.666, 3.903, 22.933], [4.196, 7.403, 24.32], [2.9, 2.156, 24.695], [4.424, 6.54, 19.792], [5.342, 9.153, 24.746], [6.933, 5.741, 16.744], [6.608, 5.613, 21.13], [8.195, 3.904, 22.743], [1.942, 5.828, 21.025], [6.782, 5.653, 23.224], [1.531, 2.156, 23.22], [1.689, 2.402, 21.077], [3.964, 7.625, 16.705], [3.656, 0.781, 20.19], [1.533, 9.155, 23.218], [0.235, 5.922, 14.265], [10.594, 2.153, 24.747], [4.192, 3.185, 17.765], [6.377, 1.848, 21.098], [2.901, 9.158, 24.693], [2.899, 5.659, 24.694], [4.196, 0.403, 24.323], [6.3, 3.73, 20.446], [4.512, 8.814, 20.845], [2.37, 4.182, 20.037], [1.805, 10.295, 18.19], [0.2, 8.426, 16.876], [10.194, 3.809, 14.562], [6.261, 0.146, 17.04], [2.946, 7.405, 22.736], [6.572, 7.321, 18.658], [5.34, 5.652, 24.746], [5.15, 9.811, 18.393], [8.15, 5.656, 24.7], [6.956, 9.28, 21.062], [1.734, 1.297, 16.754], [0.416, 3.905, 22.934], [5.61, 1.886, 17.631], [0.417, 7.405, 22.933], [10.594, 9.155, 24.746], [9.446, 7.404, 24.326], [7.861, 9.164, 16.921], [2.114, 7.654, 18.651], [2.834, 7.61, 20.586], [9.209, 8.837, 19.45], [5.523, 0.088, 20.192], [4.194, 3.902, 24.324], [8.196, 0.404, 22.741], [6.795, 7.691, 14.801], [8.152, 2.156, 24.701], [8.197, 7.403, 22.742], [9.593, 2.978, 18.738], [3.14, 2.501, 15.971], [6.783, 2.155, 23.226], [7.596, 4.082, 14.55], [9.304, 6.466, 15.673], [0.567, 4.064, 19.205], [2.945, 0.405, 22.737], [5.668, 0.405, 22.934], [9.448, 0.403, 24.324], [0.417, 0.404, 22.93], [1.531, 5.656, 23.22], [4.896, 6.211, 17.807], [5.342, 2.154, 24.75], [6.784, 9.154, 23.223], [8.624, 10.39, 20.397], [5.67, 7.404, 22.933], [9.446, 3.904, 24.327], [8.151, 9.157, 24.699], [6.068, 7.437, 20.557], [2.943, 3.905, 22.739], [10.593, 5.655, 24.748], [5.088, 0.071, 15.415], [3.807, 8.836, 13.884], [6.109, 9.825, 13.176], [2.101, 8.422, 16.817], [1.421, 0.702, 12.752], [7.452, 6.046, 14.53], [2.886, 7.334, 11.937], [2.074, 10.142, 15.691], [6.622, 2.463, 11.861], [8.982, 2.543, 15.197], [1.768, 0.672, 20.091], [3.232, 4.986, 18.278], [7.463, 0.055, 11.143], [7.429, 7.898, 11.91], [7.388, 0.465, 19.059], [2.408, 2.244, 18.451], [0.098, 0.451, 12.957], [7.187, 4.574, 17.444], [9.282, 6.205, 18.512], [1.67, 7.457, 14.457], [3.941, 6.15, 13.96], [3.468, 4.176, 14.557], [8.26, 3.753, 17.215], [10.387, 2.029, 16.873], [4.34, 3.407, 19.896], [1.616, 9.227, 21.008], [6.161, 4.394, 18.388], [8.666, 7.661, 17.704], [7.768, 1.305, 15.819]]}, "run_times": ["melt and quench of 2 cells with the learned potential PET-MAD, 64 runs (173 atoms): 2,401 to 6,276 s each on 4 vCPUs (AMD EPYC, Intel Xeon).", "r²SCAN relaxation, 126 runs (173 atoms): 574 to 7,458 s each on 16 vCPUs (AMD EPYC, Intel Xeon).", "HSE06 single point, 4 runs (173 atoms): 693 to 2,666 s each on 16 vCPUs (AMD EPYC, Intel Xeon)."]}